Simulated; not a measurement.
{"formula": "Li3Er3SnS8", "space_group": "R-3m", "property": "relaxed structure and formation energy", "method": {"name": "r²SCAN", "program": "our DFT code", "known_error": "On compounds of trivalent lanthanides with 4f in the core in our tests, it missed measured volumes by 1.5% and five formation enthalpies by 0.1 eV per atom on average. Its competing phases and elements may have used any of our builds. Put on one zero, their energies agreed within 0.13 meV per atom in nine of ten, but about one magnetic run in fifty ended in another state."}, "notes": ["A learned potential took the relaxation's first steps, and DFT finished it. No distortion of lower symmetry was looked for, except any that an order of spins or orbitals brings, so the crystal may be unstable against one.", "The values with spin–orbit coupling rest on a further run, with no atom moved. All the others leave it out.", "The hull is built from a list of measured and predicted phases of these elements, in the same method. Most of those were relaxed by a learned potential and then loosely by DFT, which in a few left the potential's cell as it was.", "A label such as S1 counts that element's sites, in the structure's order.", "Our list of phases has no other structure of this formula, so none was compared.", "Er is calculated as trivalent, with its 4f electrons held in the core, so their moment and levels are left out. Its PAW file is pslibrary's, regenerated with an added f projector that was set by agreement with VASP.", "Holding 4f in the core leaves false steps in formation energy from one lanthanide to the next. The energy above the hull mostly cancels these steps. A frozen 4f shell overstates the lanthanides' contraction. In our r²SCAN tests against measured cells, insulators' volumes were typically 2% too large with Pr or Nd and 1 to 2% too small with Dy to Tm, against 0.5% too large with Y, La or Lu.", "The gap in r²SCAN is typically 20 to 30% too narrow, by our tests.", "Its values with spin–orbit coupling are our DFT code's without it, plus the changes that VASP finds in r²SCAN, since our DFT code can't add it with our PAW files that hold 4f electrons in the core."], "values": {"formation_energy_eV_per_atom": -1.792, "energy_above_hull_meV_per_atom": 15, "band_gap_eV": 1.12, "gap_is_direct": false, "least_direct_gap_eV": 1.16, "density_g_per_cm3": 4.73, "volume_Å3_per_atom": 21.01, "magnetic_order_without_4f_moments": "none", "formation_energy_with_spin_orbit_eV_per_atom": -1.786, "band_gap_with_spin_orbit_eV": 1.11, "least_direct_gap_with_spin_orbit_eV": 1.13, "dimensions_of_bonding": 3, "is_polar": false, "nearest_neighbours_Å": {"Sn–S": 2.58, "Er–S": 2.68, "Li–S": 2.69}, "neighbours": {"Li": "6 S (4 at 2.69 and 2 at 2.72 Å) [LiS₆ octahedron, angles 86 to 94°]", "Er": "6 S (2 at 2.68 and 4 at 2.72 Å) [ErS₆ octahedron, angles 84 to 96°]", "Sn": "6 S at 2.58 Å [SnS₆ octahedron]", "S1": "3 Er at 2.68 Å and 3 Li at 2.72 Å", "S2": "1 Sn at 2.58 Å, 2 Li at 2.69 Å and 2 Er at 2.72 Å"}, "shortest_distances_of_other_pairs_Å": {"Li–Er": 3.8, "Li–Sn": 3.8, "Li–Li": 3.84, "Er–Er": 3.84, "Er–Sn": 3.84}, "lowest_mixture_of_other_formulas": [{"formula": "LiErS2", "space_group": "R-3m", "share_of_atoms": 0.8, "formation_energy_eV_per_atom": -2.135, "structure_is_from": "the Materials Project"}, {"formula": "SnS2", "space_group": "P-3m1", "share_of_atoms": 0.2, "formation_energy_eV_per_atom": -0.492, "structure_is_from": "the Materials Project"}], "energy_above_that_mixture_meV_per_atom": 15}, "structure": {"cell": {"a": 7.685, "c": 18.489}, "sites": [["Li", "9d", 0.5, 0, 0.5], ["Er", "9e", 0.5, 0, 0], ["Sn", "3a", 0, 0, 0], ["S", "6c", 0, 0, 0.2516], ["S", "18h", 0.1584, 0.8416, 0.0807]], "relaxed_in": "r²SCAN", "before_relaxation": {"source": "a calculated one from the Alexandria database", "space_group": "R-3m", "cell": {"a": 7.719, "c": 18.531}, "sites": [["Li", "9d", 0.5, 0, 0.5], ["Er", "9e", 0.5, 0, 0], ["Sn", "3a", 0, 0, 0], ["S", "6c", 0, 0, 0.2514], ["S", "18h", 0.1588, 0.8412, 0.0812]]}}, "notes_on_the_results": {"notes": ["Through its 6 S, Li shares edges with 4 Li, 4 Er and 2 Sn, and corners with 6 Er. Through its 6 S, Er shares edges with 4 Li, 4 Er and 2 Sn, and corners with 6 Li. Through its 6 S, Sn shares edges with 6 Li and 6 Er.", "The formation energy is relative to bcc Li, hcp Er (taken without spin, though weak 5d moments would lower that metal by about 20 meV per atom in r²SCAN with 4f frozen), grey Sn and orthorhombic S₈.", "No moments survive from a start with parallel spins.", "The band gap is indirect, from a point near k = (0.13, 0.13, 0) to Γ. At their nearest, the two edges' k-points lie 0.21 Å⁻¹ apart. The least direct gap lies at Γ. Here k is in the reciprocal axes of the conventional cell.", "In VASP's r²SCAN, the gap with spin–orbit coupling is 1.11 eV, against 1.12 eV without it."]}, "run_times": {"relaxation_and_ground_state": ["The learned potential PET-OMat, first guess at the structure, which DFT may not use (15 atoms): 10 s on 4 vCPUs (AMD EPYC).", "Our DFT code, r²SCAN single point, 2 runs (15 atoms): 13 s (5×5×5 k-mesh) and 22 s (3×3×3 k-mesh, spin-polarised) on 4 vCPUs (Intel Xeon).", "Our DFT code, r²SCAN relaxation (15 atoms, 3×3×3 k-mesh, 6 steps): 14 s on 4 vCPUs (Intel Xeon).", "Our DFT code, r²SCAN single point with band energies, 2 runs (15 atoms, 3×3×3 k-mesh): 11 s (bands at 11 k-points) and 13 s (bands at 33 k-points) on 4 vCPUs (Intel Xeon)."]}}